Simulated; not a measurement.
{"formula": "Nb5N6", "space_group": "P6_3/mcm", "property": "a calculation that gave no result", "of": {"calculation": "a core-hole calculation", "settings": {"element": "N", "functional": "hse06"}}, "method": {"name": "a core-hole calculation in HSE06, for the crystal as relaxed in r²SCAN", "program": "dft"}, "structure": {"cell": {"a": 5.21, "c": 10.405}, "sites": [["Nb", "4d", "1/3", "2/3", 0], ["Nb", "6g", 0.3244, 0, 0.25], ["N", "12k", 0.3414, 0, 0.6221]], "relaxed_in": "r²SCAN", "starting_structure": "a measured one from the Crystallography Open Database"}, "ground_state": {"method": "r²SCAN", "program": "dft", "energy_above_hull_meV_per_atom": 0, "magnetic_order": "none"}, "notes_on_the_results": {"notes": ["The DFT code gave no binding energy, since with the hole the supercell's moments or occupations changed by more than it allows for a hole."]}, "run_times": {"this_calculation": ["HSE06 single point (22 atoms, 144 k-points): 2.0 min on 16 vCPUs (AMD EPYC).", "HSE06 ΔSCF core-level binding energy from a ground state and a spin-polarised core-hole run, with its final state rejected (66 atoms, 48 k-points): 42 min on 32 vCPUs (AMD EPYC).", "Together these used 23 vCPU-hours."]}}